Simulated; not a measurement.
{"formula": "Cu3VSe4", "space_group": "P-43m", "property": "point defect", "of": {"defect": "Cu on V's site"}, "method": {"name": "DD-RSH-CAM supercell at one k-point, with the atoms held where r²SCAN left them after a search in PBEsol, and corrected for its size", "program": "VASP 6.6.1, with our DFT code for the band gap and the permittivities, and pydefect 0.10.1 for the correction", "known_error": "This sort of defect wasn't checked systematically, but donors' levels deeper than 0.1 eV were 0.4 eV from measured ones on average, and anion vacancies' 0.2 eV."}, "notes": ["The remaining notes are on the crystal's structure and ground state.", "r²SCAN puts Cu's and Ag's filled d levels too high, so such a compound's gap is typically 0.6 to 1.1 eV too narrow, and can close."], "caution": "Some of these results are doubtful; see the notes after them.", "structure": {"cell": {"a": 5.582}, "sites": [["Cu", "3c", 0, 0.5, 0.5], ["V", "1b", 0.5, 0.5, 0.5], ["Se", "4e", 0.2573, 0.2573, 0.2573]], "relaxed_in": "r²SCAN", "starting_structure": "a calculated one from the Materials Project"}, "values": {"stable_charges": null, "transition_levels": null}, "ground_state": {"method": "r²SCAN", "program": "our DFT code", "energy_above_hull_meV_per_atom": 0, "magnetic_order": "none"}, "notes_on_the_results": {"notes": ["Charges from +2 to −4 were calculated, in a supercell of 48 atoms whose images lie 9.7 Å apart. There, at one mean-value k-point, away from Γ, VASP relaxed 23 defect structures with PBEsol, and then, with r²SCAN, the best at each charge that the defect held. A relaxation stops, often at its first step in the second functional, once it is predicted to gain under 4 meV more in the first or 8 meV in the second, and that gain is counted. One that runs out of steps may have up to 50 meV left. The size correction (after Kumagai and Oba) uses a static permittivity of 8.1.", "VASP then ran DD-RSH-CAM on seven of the defect's structures and on the perfect cell, with the atoms held. Those are the states that were stable in r²SCAN or might become so, with any other spin that lay lowest in PBEsol but that neither of the two could hold, and the hybrid hasn't tested any other charge. The valence-band top is the perfect cell's highest level, moved by r²SCAN's step from its k-point to the true top, and the gap of 2.1 eV is DD-RSH-CAM's by our DFT code. DD-RSH-CAM's share of exact exchange falls from 100% at short range to 13% at long range, which is the inverse of the crystal's electronic permittivity, and is half way between at 0.4 Å. Where a band edge is made of d levels whose shell isn't full, DD-RSH-CAM's gap can be far too wide: by 1 to 3 eV in the monoxides from MnO to NiO (Liu et al., 2020, J. Phys.: Condens. Matter 32, 015502). In our tests it is 0.7 eV too wide in TiO₂, whose shell is empty, and in LiCoO₂, whose cobalt has no moment, it is 6.5 eV where HSE06 gives 4.2. In our tests DD-RSH-CAM gives Cu₂O its measured gap, but makes those of CuCl, CuBr and CuI 0.5 to 0.8 eV too wide.", "Its levels in DD-RSH-CAM aren't settled, since not every run finished soundly.", "Counting from the valence-band top, the study from r²SCAN's energies, in HSE06's gap of 1.7 eV, has (+2/0) at 0.10 eV; (0/−1) at 0.72 eV; (−1/−2) at 1.42 eV. That puts (+2/0) 1.63 eV, (0/−1) 1.01 eV and (−1/−2) 0.31 eV below HSE06's conduction-band bottom. Not all of that study's levels are settled.", "These further numbers aren't settled. By DD-RSH-CAM's own states, at +2, +1, 0, −1, −2 and −4, (+1/−2) lies 0.64 eV above the valence-band top."]}, "run_times": {"this_property": ["Our DFT code, r²SCAN DFPT permittivity and Born charges with their ground state (8 atoms, 128 k-points, further k-points of its own for the field's response): 27 s on 4 vCPUs (AMD EPYC).", "Our DFT code, RPA@r²SCAN dielectric matrix at one q-point with its ground state (8 atoms, 4 k-points, 726 empty bands, 150 eV screening cutoff): 8 s on 16 vCPUs (AMD EPYC).", "Our DFT code, DD-RSH-CAM single point (8 atoms, 5×5×5 k-mesh): 48 s on 16 vCPUs (AMD EPYC).", "Our DFT code, DD-RSH-CAM's screened stand-in single point with band energies (8 atoms, 5×5×5 k-mesh, bands at 4 k-points): 2.2 min on 16 vCPUs (AMD EPYC).", "Our DFT code, r²SCAN single point (8 atoms, 54 k-points): 7 s on 4 vCPUs (AMD EPYC).", "Our DFT code, HSE06 single point with band energies (8 atoms, 5×5×5 k-mesh, bands at 4 k-points): 63 s on 16 vCPUs (AMD EPYC).", "Our DFT code, r²SCAN single point with band energies (8 atoms, 108 k-points, bands at 4 k-points): 13 s on 4 vCPUs (Intel Xeon).", "Our DFT code, r²SCAN DFPT Γ-point phonons, permittivity and Born charges with their ground state (8 atoms, 128 k-points, further k-points of its own for the field's response): 59 s on 4 vCPUs (AMD EPYC 9R45).", "pydefect, finite-size charge corrections, 29 runs: 1 to 4 s each on 4 vCPUs, summing to 73 s.", "Its runs, timed or not, include those on the perfect crystal, and the semilocal search for the defect's structures."]}}